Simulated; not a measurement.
{"material": "amorphous Sc₂O₃", "defect": "interstitial C", "method": "These results are calculated by density functional theory, in the hybrid HSE06 unless a key names another functional. The film is modelled by 6 periodic cells, with no surface, which were chosen from 11 for a low energy and a wide gap. First the learned potential PET-MAD-S 1.6 quenched them from the melt at about 300 K/ps, with springs to keep hot anions from pairing. r²SCAN then aged each by keeping whichever of over 100 local disturbances lowered it, and r²SCAN+rVV10 relaxed it to zero stress. Plain r²SCAN then relaxed its atoms once more. Each site is a random hollow of a cell. The film only relaxes about the defect, and isn't melted or annealed with it, so an impurity that was there during growth may be bonded otherwise. The search can move the defect by a bond or more, and to another place at each charge. Our plane-wave PAW DFT code relaxed each charge at fixed volume and spin, first in r²SCAN (500 eV) from distorted starts and from the neighbouring charges' structures, and then in HSE06 (450 eV) from the best of those, at Γ. Spin–orbit coupling and zero-point motion are left out. Charged cells have Kumagai and Oba's correction, and vertical levels that of Gake et al., both in our own code, with the film's dielectric constants from perturbation theory in r²SCAN, at Γ in one to three of its cells.", "known_error": "In our tests, mostly on vacancies, H and main-group guests in oxides and nitrides, a site's thermodynamic level in HSE06 moved by 0.05 eV in VASP at the same structures (root mean square), by 0.2 in a cell four times as large, and by 0.2 with 60% more starts, which moved a mean of six sites by 0.1. Most hardly moved, and a few by 1 eV or more. Those starts moved HSE06's vertical levels by 0.4 eV, and formation energies in both HSE06 and r²SCAN by 0.2, apart from two sites in Si₃N₄. Where we compared them, HSE06's gaps of such cells lay from about 1.5 eV under measured ones (SiO₂ and AlN) to about 1 over (Nb₂O₅), so whether a level near an edge is in a real film's gap isn't settled.", "check_against_measurements": "In HSE06, eleven vertical levels in amorphous oxides were 0.9 eV from measured absorption, photoemission and detrapping energies (root mean square), which misses our bar of 0.6, though an absorption also has the attraction that these leave out. The error in a change was 1.2 eV, against 2.1 for predicting none. HSE06's thermodynamic levels in two silicate glasses failed against redox potentials in melts: under 80% of pairs were in order, and changes were worse than predicting none. A melt compensates each charge and these cells don't, and the errors follow the defect's charge, by about 1 eV for each unit.", "definitions": "A level is the Fermi level at which two relaxed charges are equal in energy, whatever barrier lies between them. A vertical level keeps the atoms of its first charge, and has no attraction between electron and hole. Each method's edges are its own highest filled and lowest empty levels of the same cell with nothing added. They can be tail states, and they and the film's own traps can lie on the miscoordinated atoms that a fast quench leaves. U is the level at which a charge gains an electron less that at which it loses one. It is given only at sites where every carrier is on or beside the defect, and the spin on the C changes in both steps with no bond between anions made or broken, so its mean needn't be the difference of the mean levels. A carrier counts as spread if under about half of it lies in a sphere of 15 atoms' volume. So small a cell can't hold a shallow, hydrogen-like state. A state with no unpaired electron is spin-restricted. Each method has its own state of each charge, which is the lowest that it found, except that one with a spread carrier has to be 0.7 eV lower to count, and one with a carrier trapped elsewhere 0.5 eV. Charges that weren't tried can be lower, as the film itself can trap further carriers. A bond is any contact within 0.45 Å of the covalent radii's sum that no third atom bridges at over 80°. Formation energies have the Fermi level at the method's own valence edge, and exchange atoms with graphite. They leave out what the glass itself gained, where undoing the defect shows a gain. If the C held all the change, its formal valence would be the charge. An atom's spin or share is that in its Voronoi cell.", "charges_tried": ["+4", "+3", "+2", "+1", "0", "−1", "−2", "−3", "−4"], "site": "2 of 6", "place_angstrom": [-0.06, 10.21, 4.21], "the_host_cells_atoms_by_number_of_bonds_in_r2scan": {"O": {"3": 11, "4": 45, "5": 7}, "Sc": {"5": 8, "6": 30, "7": 4}}, "structure_before_relaxing_made_from_the_r2scan_host": {"lattice_angstrom": [[10.679, -0.24, -0.028], [-0.235, 10.701, 0.098], [-0.025, 0.101, 10.913]], "positions_angstrom": {"O1": [5.92, 8.95, 7.25], "O2": [6.5, 0.96, 1.56], "O3": [4.73, 3.15, 10.09], "O4": [3.81, 9.25, 5.46], "O5": [9.81, 4.94, 9.51], "O6": [1.84, 2.61, 9.66], "O7": [7.62, 6.35, 4.8], "O8": [2.94, 4.02, 7.15], "O9": [4.9, 6.62, 2.49], "O10": [10.43, 7.69, 9.77], "O11": [0.27, 3.4, 7.5], "O12": [9.78, 7.19, 1.46], "O13": [8.66, 9.43, 6.65], "O14": [5.4, 3.87, 2.18], "O15": [4.37, 1.11, 4.86], "O16": [0.79, 4.89, 5.34], "O17": [3.0, 8.47, 8.51], "O18": [10.64, 4.6, 1.45], "O19": [6.37, 9.04, 4.39], "O20": [2.04, 5.55, 9.33], "O21": [6.69, 1.15, 6.98], "O22": [1.56, 1.5, 5.84], "O23": [7.28, 8.79, 1.49], "O24": [6.85, 0.42, 9.81], "O25": [7.48, 5.99, 2.14], "O26": [5.34, 8.42, 10.46], "O27": [2.29, 5.14, 2.94], "O28": [6.1, 3.7, 5.0], "O29": [8.24, 4.05, 6.85], "O30": [1.29, 0.36, 8.32], "O31": [7.5, 6.68, 7.44], "O32": [1.8, 9.59, 10.68], "O33": [0.9, 9.57, 5.97], "O34": [9.41, 0.89, 8.47], "O35": [2.54, 3.85, 0.85], "O36": [9.06, 3.63, 4.31], "O37": [9.48, 1.37, 5.72], "O38": [9.7, -0.19, 11.23], "O39": [3.92, 1.31, 7.78], "O40": [8.08, 3.59, 1.12], "O41": [8.03, 8.69, 9.21], "O42": [1.45, 1.08, 0.92], "O43": [2.27, 7.43, 3.95], "O44": [7.36, 2.96, 9.67], "O45": [1.53, 10.26, 3.21], "O46": [9.19, 9.48, 3.32], "O47": [4.82, 6.32, 5.17], "O48": [4.97, 6.29, 7.97], "O49": [2.33, 6.69, 6.5], "O50": [10.19, 6.74, 4.07], "O51": [10.32, 6.41, 6.93], "O52": [7.57, 6.5, 10.36], "O53": [10.01, 2.49, 10.49], "O54": [8.98, 1.26, 2.2], "O55": [6.88, 1.05, 4.25], "O56": [2.14, 6.92, 0.93], "O57": [3.67, 1.61, 2.14], "O58": [4.33, 9.41, 2.17], "O59": [0.57, 2.4, 3.29], "O60": [5.45, 3.69, 7.64], "O61": [4.99, 5.65, 10.79], "O62": [4.11, 0.42, 10.58], "O63": [3.42, 3.53, 4.47], "Sc64": [9.56, 3.13, 2.46], "Sc65": [4.39, 2.8, 6.05], "Sc66": [9.19, 6.71, 8.6], "Sc67": [9.34, 5.32, 5.41], "Sc68": [2.61, 10.26, 1.5], "Sc69": [2.02, 2.23, 7.72], "Sc70": [4.03, 4.77, 8.87], "Sc71": [5.4, 2.01, 3.08], "Sc72": [3.97, 7.75, 6.91], "Sc73": [6.36, 5.16, 6.64], "Sc74": [5.76, 1.93, 8.77], "Sc75": [3.26, 2.12, 0.15], "Sc76": [9.01, 8.55, 0.05], "Sc77": [5.55, 10.08, 0.5], "Sc78": [1.72, 7.7, 9.99], "Sc79": [8.94, 5.42, 0.62], "Sc80": [-0.39, 10.89, 6.84], "Sc81": [1.17, 5.24, 7.44], "Sc82": [2.37, 3.09, 2.8], "Sc83": [7.77, 2.39, 5.55], "Sc84": [7.61, 10.4, 8.22], "Sc85": [6.18, 7.11, 0.94], "Sc86": [0.82, 4.22, 10.56], "Sc87": [7.37, 8.13, 5.98], "Sc88": [0.87, 7.71, 5.48], "Sc89": [8.61, 7.55, 3.05], "Sc90": [3.53, 5.56, 1.33], "Sc91": [5.51, 10.53, 5.68], "Sc92": [6.29, 7.58, 8.94], "Sc93": [2.85, 10.33, 9.07], "Sc94": [9.14, 3.12, 8.57], "Sc95": [0.04, 0.42, 2.34], "Sc96": [6.23, 3.95, 0.29], "Sc97": [0.89, 6.57, 2.48], "Sc98": [4.29, 8.16, 3.73], "Sc99": [7.44, 10.43, 3.02], "Sc100": [6.1, 5.31, 3.58], "Sc101": [2.54, -0.04, 4.89], "Sc102": [2.83, 5.45, 4.86], "Sc103": [0.22, 2.91, 5.29], "Sc104": [8.21, 1.5, 0.21], "Sc105": [0.36, 1.0, 10.06], "C106": [-0.06, 10.21, 4.21]}}, "gap_in_hse06_ev": 5.66, "gap_in_r2scan_ev": 4.41, "levels": [{"charges": "+4/+3", "above_valence_edge_in_hse06_ev": 4.01, "below_conduction_edge_in_hse06_ev": 1.65, "above_valence_edge_in_r2scan_ev": 3.05}, {"charges": "+3/+2", "above_valence_edge_in_hse06_ev": 1.63, "below_conduction_edge_in_hse06_ev": 4.04, "above_valence_edge_in_r2scan_ev": 0.89}, {"charges": "+2/+1", "above_valence_edge_in_hse06_ev": 3.8, "below_conduction_edge_in_hse06_ev": 1.86, "above_valence_edge_in_r2scan_ev": 2.95}, {"charges": "+1/0", "above_valence_edge_in_hse06_ev": 3.82, "below_conduction_edge_in_hse06_ev": 1.85, "above_valence_edge_in_r2scan_ev": 2.94, "notes_on_hse06": ["Here neither charge is the lowest anywhere in the gap."]}, {"charges": "0/−1", "above_valence_edge_in_hse06_ev": 3.77, "below_conduction_edge_in_hse06_ev": 1.89, "above_valence_edge_in_r2scan_ev": 2.99}, {"charges": "−1/−2", "above_valence_edge_in_hse06_ev": 3.85, "below_conduction_edge_in_hse06_ev": 1.81, "above_valence_edge_in_r2scan_ev": 3.14}, {"charges": "−2/−3", "above_valence_edge_in_hse06_ev": 4.23, "below_conduction_edge_in_hse06_ev": 1.43, "above_valence_edge_in_r2scan_ev": 3.29}, {"charges": "−3/−4", "above_valence_edge_in_hse06_ev": 3.67, "below_conduction_edge_in_hse06_ev": 1.99, "above_valence_edge_in_r2scan_ev": 2.95}, {"charges": "+4/+2", "above_valence_edge_in_hse06_ev": 2.82, "below_conduction_edge_in_hse06_ev": 2.85, "above_valence_edge_in_r2scan_ev": 1.97}, {"charges": "+1/−1", "above_valence_edge_in_hse06_ev": 3.79, "below_conduction_edge_in_hse06_ev": 1.87, "above_valence_edge_in_r2scan_ev": 2.96}, {"charges": "−2/−4", "above_valence_edge_in_hse06_ev": 3.95, "below_conduction_edge_in_hse06_ev": 1.71, "above_valence_edge_in_r2scan_ev": 3.12}, {"charges": "+2/−1", "above_valence_edge_in_hse06_ev": 3.8, "below_conduction_edge_in_hse06_ev": 1.87, "above_valence_edge_in_r2scan_ev": 2.96}], "vertical_levels": [{"from_charge": "+3", "to_charge": "+4", "above_valence_edge_in_hse06_ev": 0.93, "below_conduction_edge_in_hse06_ev": 4.74}, {"from_charge": "+3", "to_charge": "+2", "above_valence_edge_in_hse06_ev": 4.65, "below_conduction_edge_in_hse06_ev": 1.02}, {"from_charge": "+2", "to_charge": "+3", "above_valence_edge_in_hse06_ev": -0.21, "below_conduction_edge_in_hse06_ev": 5.88, "notes_on_hse06": ["Here it lies within the valence band."]}, {"from_charge": "+2", "to_charge": "+1", "above_valence_edge_in_hse06_ev": 5.17, "below_conduction_edge_in_hse06_ev": 0.49}, {"from_charge": "+1", "to_charge": "+2", "above_valence_edge_in_hse06_ev": 2.03, "below_conduction_edge_in_hse06_ev": 3.64}, {"from_charge": "+1", "to_charge": "0", "above_valence_edge_in_hse06_ev": 5.08, "below_conduction_edge_in_hse06_ev": 0.59}, {"from_charge": "0", "to_charge": "+1", "above_valence_edge_in_hse06_ev": 2.25, "below_conduction_edge_in_hse06_ev": 3.41}, {"from_charge": "−1", "to_charge": "0", "above_valence_edge_in_hse06_ev": 2.5, "below_conduction_edge_in_hse06_ev": 3.16}, {"from_charge": "−1", "to_charge": "−2", "above_valence_edge_in_hse06_ev": 5.13, "below_conduction_edge_in_hse06_ev": 0.53}, {"from_charge": "−2", "to_charge": "−1", "above_valence_edge_in_hse06_ev": 2.45, "below_conduction_edge_in_hse06_ev": 3.22}, {"from_charge": "−3", "to_charge": "−2", "above_valence_edge_in_hse06_ev": 2.16, "below_conduction_edge_in_hse06_ev": 3.51}, {"from_charge": "−3", "to_charge": "−4", "above_valence_edge_in_hse06_ev": 4.6, "below_conduction_edge_in_hse06_ev": 1.06}, {"from_charge": "−4", "to_charge": "−3", "above_valence_edge_in_hse06_ev": 2.71, "below_conduction_edge_in_hse06_ev": 2.95}], "u_by_charge_in_hse06_ev": {"+3": -2.39, "+2": 2.17, "+1": 0.02, "0": -0.04, "−1": 0.08, "−2": 0.38, "−3": -0.56}, "states_in_hse06": [{"charge": "+4", "unpaired_electrons": 0, "lowest_of_the_charges_tried_at_fermi_levels": "below 2.82 eV", "formation_energy_in_r2scan_ev": -5.5, "correction_included_in_hse06_ev": 1.62, "bonds_of_the_added_C": "O at 1.25, O at 1.27, O at 1.30 Å", "unpaired_electrons_tried_in_either_method": [0], "starts": {"HSE06": 1, "r²SCAN": 15}, "largest_force_ev_per_angstrom": 0.014, "relaxed_positions_of_atoms_that_moved_over_0.15_angstrom": {"O1": [6.34, 9.12, 7.18], "O4": [4.16, 9.06, 5.36], "O7": [7.5, 6.24, 4.89], "O13": [9.52, 8.85, 6.39], "O16": [0.69, 4.77, 5.33], "O17": [2.96, 8.49, 8.33], "O19": [6.72, 8.92, 4.32], "O27": [2.39, 5.43, 3.09], "O32": [1.85, 9.52, 10.5], "O33": [1.34, 9.64, 5.23], "O37": [9.4, 1.24, 5.76], "O42": [1.53, 0.91, 0.86], "O43": [1.72, 8.07, 3.73], "O46": [9.33, 9.48, 3.18], "O47": [4.7, 6.1, 5.19], "O49": [2.1, 6.76, 6.28], "O50": [10.06, 6.71, 4.15], "O51": [10.2, 6.22, 6.98], "O57": [3.47, 1.75, 2.41], "O59": [0.66, 2.26, 3.33], "O63": [3.07, 3.25, 4.57], "Sc67": [9.25, 5.18, 5.41], "Sc68": [2.66, 10.05, 1.22], "Sc72": [3.81, 7.65, 6.74], "Sc82": [2.19, 3.43, 2.74], "Sc84": [7.55, 10.51, 8.35], "Sc87": [7.68, 8.09, 6.01], "Sc88": [0.36, 7.79, 5.73], "Sc90": [3.54, 5.72, 1.33], "Sc92": [6.31, 7.7, 8.84], "Sc95": [-0.02, 0.42, 2.15], "Sc97": [0.75, 6.58, 2.4], "Sc98": [4.84, 8.29, 3.68], "Sc101": [2.6, 1.13, 4.33], "Sc102": [2.78, 5.23, 5.06], "C106": [1.56, 9.27, 4.04]}}, {"charge": "+3", "unpaired_electrons": 1, "carriers": "on or beside the defect", "formation_energy_in_r2scan_ev": -2.45, "correction_included_in_hse06_ev": 1.12, "bonds_of_the_added_C": "O at 1.34, O at 1.37, O at 1.38 Å", "atoms_with_most_spin": [{"atom": "C106", "spin": 0.56}, {"atom": "O46", "spin": 0.1, "from_the_added_atom_angstrom": 1.3, "bonds": "C at 1.34, Sc at 2.25, Sc at 2.46, Sc at 2.47 Å"}], "other_minima": [{"uncorrected_energy_over_this_in_hse06_ev": 0.24, "unpaired_electrons": 1}], "unpaired_electrons_tried_in_either_method": [1], "starts": {"HSE06": 2, "r²SCAN": 20}, "largest_force_ev_per_angstrom": 0.014, "relaxed_positions_of_atoms_that_moved_over_0.15_angstrom": {"O4": [3.73, 9.38, 5.44], "O6": [1.86, 2.46, 9.67], "O10": [10.35, 7.53, 9.84], "O22": [1.71, 1.58, 5.7], "O23": [7.42, 8.72, 1.7], "O27": [2.32, 5.29, 2.84], "O30": [1.28, 0.32, 8.07], "O32": [1.52, 9.64, 10.34], "O33": [0.53, 9.72, 5.31], "O42": [1.55, 0.86, 0.85], "O45": [1.21, 10.14, 3.21], "O46": [9.66, 9.55, 3.5], "O47": [4.77, 6.49, 5.14], "O56": [2.15, 7.29, 0.93], "O57": [3.58, 1.68, 2.31], "O58": [4.15, 9.41, 2.18], "O59": [0.59, 2.48, 3.16], "O62": [3.95, 0.21, 10.63], "O63": [3.48, 3.7, 4.46], "Sc68": [2.43, 9.8, 1.19], "Sc78": [1.64, 7.66, 9.87], "Sc80": [-0.55, 10.96, 6.82], "Sc82": [2.42, 3.27, 2.8], "Sc89": [8.52, 7.41, 3.05], "Sc90": [3.46, 5.73, 1.21], "Sc95": [0.05, 0.69, 2.09], "Sc101": [2.76, 0.23, 4.69], "Sc105": [0.4, 0.85, 9.93], "C106": [0.23, 9.56, 3.98]}}, {"charge": "+2", "unpaired_electrons": 0, "carriers": "on or beside the defect", "lowest_of_the_charges_tried_at_fermi_levels": "above 2.82 eV and below 3.80 eV", "formation_energy_in_r2scan_ev": -1.56, "correction_included_in_hse06_ev": 0.5, "bonds_of_the_added_C": "O at 1.28, O at 1.29, Sc at 2.28, Sc at 2.40 Å", "unpaired_electrons_tried_in_either_method": [0, 2], "starts": {"HSE06": 1, "r²SCAN": 36}, "largest_force_ev_per_angstrom": 0.042, "relaxed_positions_of_atoms_that_moved_over_0.15_angstrom": {"O7": [7.6, 6.16, 4.7], "O13": [8.7, 9.39, 6.05], "O19": [6.14, 9.15, 4.32], "O23": [7.39, 8.74, 1.68], "O26": [5.51, 8.46, 10.45], "O41": [8.18, 8.71, 8.99], "O46": [9.23, 9.67, 3.87], "O47": [5.03, 6.6, 5.25], "O52": [7.66, 6.65, 10.36], "Sc87": [6.94, 7.84, 5.71], "Sc89": [8.53, 7.39, 3.06], "Sc95": [0.13, 0.55, 2.29], "Sc99": [7.31, 10.51, 2.97], "C106": [-1.98, 9.24, 4.86]}}, {"charge": "+1", "unpaired_electrons": 1, "carriers": "on or beside the defect", "formation_energy_in_r2scan_ev": 1.4, "correction_included_in_hse06_ev": 0.16, "bonds_of_the_added_C": "O at 1.37, O at 1.38, Sc at 2.23, Sc at 2.33, Sc at 2.80 Å", "atoms_with_most_spin": [{"atom": "C106", "spin": 0.55}, {"atom": "O46", "spin": 0.1, "from_the_added_atom_angstrom": 1.4, "bonds": "C at 1.38, Sc at 2.15, Sc at 2.35, Sc at 2.40 Å"}], "unpaired_electrons_tried_in_either_method": [1], "starts": {"HSE06": 2, "r²SCAN": 30}, "largest_force_ev_per_angstrom": 0.026, "relaxed_positions_of_atoms_that_moved_over_0.15_angstrom": {"O7": [7.54, 6.18, 4.8], "O13": [8.71, 9.47, 6.08], "O41": [8.16, 8.71, 9.0], "O46": [9.2, 9.65, 3.76], "O50": [10.19, 6.49, 3.97], "O52": [7.67, 6.65, 10.38], "Sc87": [7.23, 7.98, 5.82], "C106": [-1.63, 9.11, 4.92]}}, {"charge": "0", "unpaired_electrons": 0, "carriers": "on or beside the defect", "formation_energy_in_r2scan_ev": 4.34, "bonds_of_the_added_C": "O at 1.46, O at 1.50, Sc at 2.50 Å", "other_minima": [{"uncorrected_energy_over_this_in_hse06_ev": 0.13, "unpaired_electrons": 2}], "unpaired_electrons_tried_in_either_method": [0, 2], "starts": {"HSE06": 3, "r²SCAN": 35}, "largest_force_ev_per_angstrom": 0.037, "relaxed_positions_of_atoms_that_moved_over_0.15_angstrom": {"O7": [7.55, 6.17, 4.85], "O13": [8.54, 9.59, 6.19], "O33": [1.28, 9.56, 6.19], "O41": [8.16, 8.72, 9.02], "O46": [9.16, 9.57, 3.78], "O50": [10.19, 6.53, 3.99], "O52": [7.68, 6.67, 10.41], "Sc80": [-0.26, 10.79, 6.72], "Sc87": [7.31, 8.0, 5.88], "Sc88": [0.71, 7.85, 5.45], "Sc89": [8.58, 7.52, 3.22], "C106": [-1.4, 9.15, 5.15]}}, {"charge": "−1", "unpaired_electrons": 1, "carriers": "on or beside the defect", "lowest_of_the_charges_tried_at_fermi_levels": "above 3.80 eV and below 3.85 eV", "formation_energy_in_r2scan_ev": 7.32, "correction_included_in_hse06_ev": -0.02, "bonds_of_the_added_C": "O at 1.36, Sc at 2.14, Sc at 2.22, Sc at 2.23 Å", "atoms_with_most_spin": [{"atom": "C106", "spin": 0.59}, {"atom": "O46", "spin": 0.14, "from_the_added_atom_angstrom": 1.4, "bonds": "C at 1.36, Sc at 2.19, Sc at 2.20, Sc at 2.26 Å"}], "other_minima": [{"uncorrected_energy_over_this_in_hse06_ev": 0.12, "unpaired_electrons": 1}, {"uncorrected_energy_over_this_in_hse06_ev": 0.27, "unpaired_electrons": 1}, {"uncorrected_energy_over_this_in_hse06_ev": 1.22, "unpaired_electrons": 1, "carriers": "some trapped elsewhere in the film"}], "unpaired_electrons_tried_in_either_method": [1, 3], "starts": {"HSE06": 4, "r²SCAN": 38}, "largest_force_ev_per_angstrom": 0.047, "relaxed_positions_of_atoms_that_moved_over_0.15_angstrom": {"O12": [9.73, 7.06, 1.36], "O13": [8.89, 9.17, 7.1], "O19": [6.08, 9.07, 4.39], "O41": [7.93, 8.66, 9.42], "O46": [9.43, 9.34, 3.16], "O50": [10.19, 6.53, 3.99], "O52": [7.28, 6.21, 10.43], "O61": [4.81, 5.67, 10.77], "Sc66": [9.26, 7.5, 8.19], "Sc79": [8.98, 5.35, 0.38], "Sc87": [7.46, 8.22, 5.76], "Sc89": [8.56, 7.32, 3.06], "Sc95": [0.13, 0.56, 2.27], "Sc96": [6.25, 4.1, 0.24], "C106": [-1.89, 9.37, 4.37]}}, {"charge": "−2", "unpaired_electrons": 0, "carriers": "on or beside the defect", "lowest_of_the_charges_tried_at_fermi_levels": "above 3.85 eV and below 3.95 eV", "formation_energy_in_r2scan_ev": 10.46, "correction_included_in_hse06_ev": 0.04, "bonds_of_the_added_C": "O at 1.42, Sc at 2.02, Sc at 2.32, Sc at 2.33, Sc at 2.46 Å", "other_minima": [{"uncorrected_energy_over_this_in_hse06_ev": 0.13, "unpaired_electrons": 0}], "unpaired_electrons_tried_in_either_method": [0, 2], "starts": {"HSE06": 2, "r²SCAN": 35}, "largest_force_ev_per_angstrom": 0.026, "relaxed_positions_of_atoms_that_moved_over_0.15_angstrom": {"O1": [6.2, 9.24, 7.12], "O2": [6.42, 0.83, 1.62], "O3": [4.91, 2.86, 10.35], "O4": [3.83, 9.38, 5.63], "O5": [10.1, 4.82, 9.32], "O6": [2.0, 2.52, 9.69], "O7": [7.69, 6.68, 6.34], "O10": [10.52, 7.46, 9.3], "O11": [0.44, 3.48, 7.5], "O12": [9.58, 6.84, 1.05], "O13": [8.86, 9.16, 7.22], "O14": [5.74, 3.87, 2.44], "O15": [4.35, 1.34, 4.88], "O16": [0.99, 4.77, 5.3], "O17": [3.17, 8.52, 8.62], "O18": [10.58, 4.45, 1.22], "O19": [6.18, 9.32, 4.32], "O21": [6.37, 1.5, 6.83], "O22": [1.46, 1.61, 5.8], "O23": [7.62, 8.95, 1.82], "O24": [6.56, 0.19, 9.81], "O25": [7.47, 6.46, 3.61], "O26": [5.52, 8.19, 11.11], "O27": [2.2, 5.32, 2.83], "O28": [6.26, 4.02, 5.42], "O29": [8.48, 4.18, 6.75], "O30": [1.05, 0.53, 8.25], "O31": [7.65, 5.63, 8.97], "O32": [1.23, 9.58, 10.37], "O33": [1.07, 9.61, 6.15], "O34": [9.32, 1.65, 6.69], "O37": [9.76, 0.17, 4.6], "O38": [9.3, -0.21, 10.03], "O39": [3.81, 1.17, 7.79], "O40": [8.11, 3.4, 0.86], "O41": [7.89, 8.11, 9.54], "O42": [1.45, 0.94, 1.01], "O43": [2.24, 7.59, 3.96], "O44": [7.6, 2.51, 9.28], "O45": [1.77, 10.41, 3.42], "O46": [10.67, 9.02, 1.73], "O47": [4.64, 6.66, 5.2], "O48": [5.08, 6.34, 8.1], "O49": [2.28, 6.84, 6.53], "O50": [10.26, 6.57, 3.82], "O51": [10.28, 6.42, 6.57], "O52": [7.06, 5.94, 11.49], "O53": [10.07, 2.35, 10.23], "O54": [9.17, 1.06, 1.91], "O55": [6.95, 1.25, 4.28], "O56": [2.06, 7.13, 0.79], "O57": [3.67, 1.91, 2.26], "O58": [4.01, 9.37, 2.15], "O59": [0.58, 2.56, 3.31], "O60": [5.42, 3.69, 7.91], "O61": [4.73, 5.49, 10.64], "O62": [3.76, 0.14, 10.65], "O63": [3.81, 4.0, 4.39], "Sc64": [9.54, 3.01, 2.34], "Sc65": [4.55, 3.02, 6.1], "Sc66": [9.01, 7.0, 8.09], "Sc67": [8.99, 5.53, 5.09], "Sc68": [2.11, 9.78, 1.43], "Sc73": [6.69, 5.11, 7.26], "Sc75": [3.28, 1.99, 0.32], "Sc76": [9.79, 8.52, -0.14], "Sc77": [5.27, 10.02, 0.64], "Sc78": [1.76, 7.59, 9.73], "Sc79": [8.95, 5.19, 0.02], "Sc80": [-0.42, 10.81, 6.69], "Sc81": [1.09, 5.36, 7.34], "Sc82": [2.41, 3.31, 2.9], "Sc83": [7.75, 2.48, 5.69], "Sc84": [7.53, 9.8, 8.68], "Sc85": [6.55, 7.29, 1.8], "Sc86": [0.92, 4.1, 10.42], "Sc87": [7.53, 8.52, 5.67], "Sc88": [0.76, 7.89, 5.32], "Sc89": [9.19, 8.08, 2.87], "Sc90": [3.47, 5.79, 1.25], "Sc91": [5.46, 10.69, 5.75], "Sc92": [6.17, 6.86, 9.82], "Sc93": [2.66, 10.37, 8.97], "Sc94": [9.27, 3.15, 8.36], "Sc95": [0.19, 0.37, 2.8], "Sc96": [6.17, 3.97, 0.54], "Sc97": [0.65, 6.43, 2.16], "Sc98": [4.15, 8.32, 3.82], "Sc99": [7.53, 10.56, 3.11], "Sc100": [5.7, 5.3, 3.96], "Sc101": [2.64, 0.11, 5.08], "Sc102": [2.75, 5.7, 4.81], "Sc103": [0.09, 3.02, 5.37], "Sc104": [8.21, 1.34, -0.02], "Sc105": [0.48, 0.94, 10.16], "C106": [-1.41, 9.78, 4.29]}}, {"charge": "−3", "unpaired_electrons": 1, "carriers": "on or beside the defect", "formation_energy_in_r2scan_ev": 13.75, "correction_included_in_hse06_ev": 0.35, "bonds_of_the_added_C": "Sc at 2.09, Sc at 2.31, Sc at 2.35, Sc at 2.45, Sc at 2.75 Å", "atoms_with_most_spin": [{"atom": "C106", "spin": 0.72}, {"atom": "Sc89", "spin": 0.11, "from_the_added_atom_angstrom": 2.1, "bonds": "O at 2.04, O at 2.08, C at 2.09, O at 2.12, O at 2.14, O at 2.30 Å"}], "other_minima": [{"uncorrected_energy_over_this_in_hse06_ev": 1.1, "unpaired_electrons": 1, "carriers": "some trapped elsewhere in the film"}], "unpaired_electrons_tried_in_either_method": [1], "starts": {"HSE06": 2, "r²SCAN": 42}, "largest_force_ev_per_angstrom": 0.008, "relaxed_positions_of_atoms_that_moved_over_0.15_angstrom": {"O1": [6.34, 9.39, 7.12], "O3": [4.75, 2.96, 10.23], "O4": [3.86, 9.36, 5.67], "O5": [10.12, 4.66, 9.34], "O7": [7.81, 6.63, 6.26], "O10": [10.4, 7.25, 9.62], "O12": [9.5, 6.85, 1.28], "O13": [8.97, 9.02, 7.26], "O14": [5.63, 3.95, 2.3], "O15": [4.34, 1.34, 4.89], "O17": [3.11, 8.47, 8.64], "O18": [10.65, 4.56, 1.26], "O19": [6.15, 9.32, 4.34], "O21": [6.41, 1.6, 6.8], "O23": [7.64, 8.98, 1.84], "O24": [6.59, 0.29, 9.81], "O25": [7.39, 6.6, 3.49], "O26": [5.51, 8.27, 11.06], "O27": [2.21, 5.32, 2.86], "O28": [6.26, 4.04, 5.32], "O29": [8.47, 3.98, 6.83], "O30": [1.13, 0.47, 8.25], "O31": [7.68, 5.73, 8.89], "O32": [1.17, 9.53, 10.4], "O33": [1.08, 9.63, 6.22], "O34": [9.15, 0.93, 8.12], "O37": [9.46, 1.34, 5.49], "O38": [9.28, -0.24, 10.47], "O39": [3.84, 1.17, 7.84], "O41": [7.92, 8.23, 9.6], "O42": [1.37, 0.88, 0.98], "O43": [2.22, 7.59, 4.0], "O45": [1.75, 10.48, 3.43], "O46": [10.7, 8.95, 1.91], "O47": [4.63, 6.64, 5.17], "O48": [5.12, 6.38, 8.05], "O52": [7.08, 5.99, 11.37], "O54": [9.11, 1.14, 2.08], "O55": [6.86, 1.28, 4.22], "O56": [2.1, 7.17, 0.86], "O57": [3.66, 1.86, 2.21], "O58": [4.03, 9.42, 2.17], "O59": [0.64, 2.55, 3.27], "O60": [5.42, 3.75, 7.84], "O61": [4.75, 5.55, 10.6], "O62": [3.72, 0.13, 10.66], "O63": [3.75, 3.95, 4.4], "Sc65": [4.57, 3.02, 6.08], "Sc66": [9.01, 7.12, 8.16], "Sc67": [9.29, 5.45, 5.29], "Sc68": [2.1, 9.79, 1.46], "Sc73": [6.76, 5.11, 7.21], "Sc75": [3.23, 1.99, 0.27], "Sc76": [9.7, 8.5, 0.06], "Sc77": [5.25, 10.06, 0.61], "Sc78": [1.69, 7.57, 9.82], "Sc79": [9.03, 5.28, 0.04], "Sc80": [-0.52, 10.85, 6.76], "Sc82": [2.46, 3.3, 2.87], "Sc84": [7.73, 10.05, 8.69], "Sc85": [6.55, 7.32, 1.72], "Sc86": [0.89, 4.09, 10.52], "Sc87": [7.56, 8.54, 5.72], "Sc88": [0.84, 7.88, 5.49], "Sc89": [9.11, 8.05, 3.0], "Sc90": [3.51, 5.76, 1.25], "Sc91": [5.49, 10.72, 5.76], "Sc92": [6.21, 6.96, 9.74], "Sc93": [2.65, 10.33, 8.97], "Sc94": [9.2, 2.98, 8.53], "Sc95": [0.18, 0.42, 2.78], "Sc97": [0.73, 6.58, 2.31], "Sc98": [4.18, 8.32, 3.83], "Sc99": [7.45, 10.57, 3.13], "Sc100": [5.78, 5.38, 3.89], "Sc101": [2.65, 0.09, 5.1], "Sc102": [2.73, 5.67, 4.84], "C106": [-1.52, 9.87, 4.39]}}, {"charge": "−4", "unpaired_electrons": 0, "carriers": "on or beside the defect", "lowest_of_the_charges_tried_at_fermi_levels": "above 3.95 eV", "formation_energy_in_r2scan_ev": 16.7, "correction_included_in_hse06_ev": 0.84, "bonds_of_the_added_C": "Sc at 2.12, Sc at 2.24, Sc at 2.25, Sc at 2.39, Sc at 2.60 Å", "unpaired_electrons_tried_in_either_method": [0], "starts": {"HSE06": 1, "r²SCAN": 35}, "largest_force_ev_per_angstrom": 0.049, "relaxed_positions_of_atoms_that_moved_over_0.15_angstrom": {"O1": [6.38, 9.46, 7.15], "O3": [4.74, 2.94, 10.24], "O4": [3.87, 9.37, 5.69], "O5": [10.09, 4.66, 9.36], "O7": [7.78, 6.64, 6.26], "O10": [10.46, 7.28, 9.54], "O12": [9.52, 6.8, 1.2], "O13": [8.99, 9.0, 7.32], "O14": [5.6, 3.93, 2.31], "O15": [4.35, 1.34, 4.89], "O17": [3.14, 8.48, 8.64], "O18": [10.63, 4.52, 1.26], "O19": [6.15, 9.31, 4.36], "O21": [6.38, 1.64, 6.8], "O22": [1.56, 1.63, 5.77], "O23": [7.63, 8.95, 1.87], "O24": [6.6, 0.29, 9.83], "O25": [7.4, 6.51, 3.46], "O26": [5.51, 8.25, 11.06], "O27": [2.2, 5.32, 2.86], "O28": [6.24, 4.06, 5.34], "O29": [8.46, 4.01, 6.83], "O30": [1.13, 0.46, 8.24], "O31": [7.66, 5.72, 8.89], "O32": [1.19, 9.52, 10.41], "O33": [1.09, 9.63, 6.21], "O34": [9.15, 0.92, 8.17], "O36": [9.07, 3.73, 4.19], "O37": [9.44, 1.47, 5.61], "O38": [9.29, -0.27, 10.5], "O39": [3.84, 1.17, 7.84], "O41": [7.93, 8.19, 9.62], "O42": [1.38, 0.87, 0.97], "O43": [2.23, 7.61, 4.01], "O45": [1.76, 10.46, 3.44], "O46": [10.71, 8.89, 1.91], "O47": [4.62, 6.64, 5.18], "O48": [5.1, 6.38, 8.06], "O50": [10.28, 6.61, 3.94], "O51": [10.35, 6.42, 6.74], "O52": [7.06, 5.95, 11.38], "O53": [10.01, 2.34, 10.46], "O54": [9.13, 1.1, 2.1], "O55": [6.87, 1.28, 4.23], "O56": [2.11, 7.13, 0.84], "O57": [3.65, 1.84, 2.22], "O58": [4.03, 9.42, 2.18], "O59": [0.64, 2.53, 3.29], "O60": [5.42, 3.75, 7.86], "O61": [4.74, 5.53, 10.61], "O62": [3.74, 0.13, 10.66], "O63": [3.74, 3.96, 4.41], "Sc65": [4.57, 3.02, 6.09], "Sc66": [9.02, 7.1, 8.16], "Sc67": [9.22, 5.47, 5.26], "Sc68": [2.09, 9.8, 1.46], "Sc73": [6.74, 5.13, 7.21], "Sc75": [3.2, 1.97, 0.28], "Sc76": [9.74, 8.47, 0.03], "Sc77": [5.27, 10.05, 0.63], "Sc78": [1.73, 7.56, 9.8], "Sc79": [8.99, 5.21, 0.06], "Sc80": [-0.58, 10.82, 6.65], "Sc82": [2.45, 3.29, 2.89], "Sc84": [7.75, 10.03, 8.72], "Sc85": [6.55, 7.29, 1.72], "Sc86": [0.88, 4.07, 10.51], "Sc87": [7.64, 8.6, 5.73], "Sc88": [0.78, 7.91, 5.43], "Sc89": [9.1, 7.99, 3.0], "Sc90": [3.51, 5.74, 1.26], "Sc91": [5.51, 10.72, 5.78], "Sc92": [6.21, 6.94, 9.75], "Sc93": [2.65, 10.34, 8.97], "Sc94": [9.19, 2.96, 8.51], "Sc95": [0.14, 0.32, 2.85], "Sc97": [0.7, 6.54, 2.25], "Sc98": [4.19, 8.33, 3.84], "Sc99": [7.51, 10.51, 3.22], "Sc100": [5.75, 5.36, 3.89], "Sc101": [2.66, 0.1, 5.11], "Sc102": [2.72, 5.69, 4.83], "Sc104": [8.17, 1.34, 0.17], "C106": [-1.51, 9.81, 4.44]}}]}